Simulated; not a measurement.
{"formula": "Y3Cu3Al8", "space_group": "Immm", "property": "orbital make-up of the electronic states", "method": {"name": "r²SCAN, with Löwdin's projections of the states", "program": "our DFT code", "known_error": "In our tests on 61 crystals, our DFT code and VASP agreed within 0.05 eV on a centre and 1 point on a share nine times in ten, but another choice of orbitals often changes a share by 10 to 60% of itself, and typically moves a centre by 0.1 eV, or by 0.3 for an early metal's d and 0.7 for a metal's p."}, "notes": ["Our DFT code projects the states on free atoms' orbitals, made orthogonal by Löwdin's method, and our own script averages over energy, so counts and shares are approximate.", "A shell's centre is the mean energy of the middle 80% of its filled states, over all its element's atoms, and its marks are the means around their 10% and 90% points. Its count includes its share of the bonds, so a formally empty shell has one too.", "Energies are from the Fermi level, and states are counted down to −12 eV, or −17 for Y 4d and Al 3p. A shell may have gaps between its marks, so its centre is a mean and needn't be a level. Weight in a distant band can pull a mark far out, and the centre too.", "Densities of states are of both spins, and are converged to about 5%, except beside narrow peaks and in dips. Those at the Fermi level are averaged over about 0.1 eV, so beside a steep edge they take in its tail.", "The rest of the states lies in shells that aren't named, such as most elements' outer s, or in no orbital, as between the atoms. Most metals' empty p shells aren't projected on, so their neighbours' counts and shares take in part of that weight.", "The d shell of Y is wide enough to take in part of the neighbours' states, so its weight in the filled states and at the Fermi level can be too high."], "structure": {"cell": {"a": 4.257, "b": 9.772, "c": 12.153}, "sites": [["Y", "2a", 0, 0, 0], ["Y", "4i", 0, 0, 0.311], ["Cu", "2d", 0.5, 0, 0.5], ["Cu", "4h", 0, 0.2106, 0.5], ["Al", "8l", 0, 0.2886, 0.1186], ["Al", "8l", 0, 0.3639, 0.3395]], "relaxed_in": "r²SCAN", "starting_structure": "a calculated one from the Alexandria database"}, "values": {"filled_shells": {"Y 4d": {"electrons_per_atom": 2.3, "centre_eV": -2.16, "lower_mark_eV": -6.0, "upper_mark_eV": -0.3}, "Cu 3d": {"electrons_per_atom": 9.7, "centre_eV": -3.67, "lower_mark_eV": -4.5, "upper_mark_eV": -2.7}, "Al 3p": {"electrons_per_atom": 2.3, "centre_eV": -3.18, "lower_mark_eV": -7.0, "upper_mark_eV": -0.8}}, "states_at_the_fermi_level_per_eV_per_atom": 0.38, "mean_states_per_eV_per_atom_in_ranges_from_the_fermi_level": {"−1.5 to 0 eV": 0.45, "−0.3 to 0 eV": 0.38, "0 to 0.3 eV": 0.35, "0 to 1.5 eV": 0.32}, "shares_at_the_fermi_level_percent": {"Y 4d": 47, "Al 3p": 31, "Cu 3d": 7, "the rest": 15}, "states_at_the_fermi_level_per_eV_per_atom_of_its_element": {"Y 4d": 0.83, "Cu 3d": 0.11, "Al 3p": 0.21}}, "ground_state": {"method": "r²SCAN", "program": "our DFT code", "energy_above_hull_meV_per_atom": 62, "magnetic_order": "none"}, "notes_on_the_results": {"notes": ["Within 1.5 eV of the Fermi level the density of states, per eV and atom and averaged over about 0.1 eV, is highest (0.62) at −1.35 eV. Within 1.5 eV of the Fermi level it is lowest (0.26) at +0.65 eV."]}, "run_times": {"this_property": ["Our DFT code, r²SCAN single point with density of states (14 atoms, 9×9×9 k-mesh, 17×17×17 k-mesh for the density of states): 90 s on 16 vCPUs (AMD EPYC)."]}}